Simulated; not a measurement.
{"formula": "Sc2Mn3RhSi4", "space_group": "P-4m2", "property": "plasma frequency and Fermi velocity", "method": {"name": "r²SCAN", "program": "The DFT code and BoltzTraP2 26.3.1", "known_error": "In our tests on 28 metals, its plasma frequencies missed the measured ones by 13% in the median and were mostly too high, most of all in the magnets Fe and FeSn, at 1.7 and 2.6 times the measured."}, "notes": ["BoltzTraP2 interpolated the bands from 140 irreducible k-points. The sums over the Fermi surface are at 300 K, without spin–orbit coupling. The plasma frequency is Drude's, unscreened. All electrons are taken to have one mean free path λ, which isn't calculated. Correlations that make electrons heavier are left out.", "These are the figures of the magnetic order that is given, and can change much with that order.", "The remaining notes are on the crystal's structure and ground state.", "r²SCAN can give a metal moments that are too large, or that the real one lacks, and can choose the wrong order."], "structure": {"cell": {"a": 3.804, "c": 10.345}, "sites": [["Sc", "2g", 0, 0.5, 0.2462], ["Mn", "1a", 0, 0, 0], ["Mn", "1b", 0.5, 0.5, 0], ["Mn", "1c", 0.5, 0.5, 0.5], ["Rh", "1d", 0, 0, 0.5], ["Si", "2g", 0, 0.5, 0.6392], ["Si", "2g", 0, 0.5, 0.8649]], "relaxed_in": "r²SCAN", "starting_structure": "a calculated one, made by putting other elements into a structure from the Materials Project or the Crystallography Open Database and relaxing it with the learned potential PET-OMat"}, "values": {"plasma_frequency_eV": 2.51, "rms_fermi_velocity_1e5_m_per_s": 3.26, "resistivity_times_mean_free_path_1e-16_ohm_m2": 28.0, "lowest_plasma_frequency_eV": 2.5, "highest_plasma_frequency_eV": 2.52, "resistivity_times_mean_free_path_along_best_axis_1e-16_ohm_m2": 26.7, "resistivity_times_mean_free_path_along_worst_axis_1e-16_ohm_m2": 30.9, "spin_polarisation_of_current_percent": -53}, "ground_state": {"method": "r²SCAN", "program": "dft", "energy_above_hull_meV_per_atom": 25, "magnetic_order": "ferrimagnetic"}, "notes_on_the_results": {"notes": ["The plasma frequency is 2.52 eV in the ab plane and 2.50 along c, with a root mean square of 2.51.", "The resistivity times λ is 26.7 × 10⁻¹⁶ Ω m² in the ab plane and 30.9 along c, with a harmonic mean of 28.0.", "The mean plasma frequency is 1.21 eV for the majority spin and 2.20 eV for the minority spin, which add in squares. In these sums the two spins have 0.13 and 0.21 states per eV and atom, with root-mean-square velocities of 2.52 and 3.66 × 10⁵ m/s. With one relaxation time, the current's spin polarisation is 53%, in favour of the minority spin."]}, "run_times": {"this_property": ["r²SCAN single point with band energies, 3 runs (10 atoms, 800 k-points, spin-polarised): from 19 s (bands at 60 k-points) to 38 s (bands at 320 k-points) on 16 vCPUs (AMD EPYC), summing to 86 s.", "BoltzTraP2, band interpolation and Boltzmann transport, 2 runs (10 atoms, 12 bands): 3 s (60 irreducible k-points) and 3 s (140 irreducible k-points) on 4 vCPUs (AMD EPYC).", "Together these used 23 vCPU-minutes."]}}